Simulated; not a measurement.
{"material": "amorphous Si₆₂Ba₃₈ oxide", "family": "silicate glasses and oxynitrides", "design": {"base": "Si", "second": "Ba", "second_percent": 38, "third": null, "third_percent": 0, "fourth": null, "fourth_percent": 0, "nitrogen": 0}, "nominal_atomic_percent": {"Ba": 14.5, "O": 61.83, "Si": 23.66}, "method": "One cell of this glass, which learned potentials quenched from the melt and DFT then relaxed. One cell's values scatter about the glass's. Springs kept the hot anions from pairing. So fast a quench leaves more disorder than a real glass has, and the composition may really crystallise or unmix. VASP then calculated the cells in r²SCAN+rVV10 at one k-point, without spin. A cell counts as relaxed if no force is over 0.15 eV/Å. A learned potential proposes how the ions follow a strain or a field, and directions in which it slides are pinned. That can leave one cell's modulus a fifth too high. The moduli are Voigt's averages, an upper bound. Neighbours are counted within 1.32 times the cation's usual distance to its three nearest anions, and their means are over the cations. The mean bond length averages each kind of bond's median. The formation energy is from the elements' crystals and molecules, whose runs had their own cutoff and k-meshes, with no correction. The electrons' responses are plain r²SCAN's. The spectrum is of independent electrons on a finer mesh, with the empty bands raised by HSE06's shift. Tauc's line is fitted where α is 30,000 to 200,000 per cm, and no gap is given where it ends well below the cells' lowest transitions. The index is at 633 nm, from ε∞ in a finite field, with that spectrum's dispersion.", "check_against_measurements": {"summary": "Against measurements on dense films and bulk glasses of oxides and oxynitrides, this method's mean error, and its root-mean-square error in a change, were: density 1% low and 5% (45 cases); Young's modulus 18% low and 21% (29 cases); index 1% high and 3% (34 cases); dielectric constant κ 3% low and 37% (76 cases); Tauc gap 13% low and 23% (31 cases, and 1 with no value). Over amorphous materials of all sorts, they were 1% high and 2% for 50 bond lengths, and 1% high and 13% for 53 coordination numbers. No formation energy or thermal conductivity was compared.", "properties": {"density": {"bar": "met", "least_change_taken_as_resolved": "12%"}, "Young's modulus": {"bar": "missed, with an error in a change of 21% (23% among films), against a bar of 11% and 64% for predicting no change", "least_change_taken_as_resolved": "26%"}, "refractive index": {"bar": "missed, with an error in a change of 4.1% among films, against a bar of 3.5% and 19% for predicting no change", "least_change_taken_as_resolved": "7%"}, "dielectric constant κ": {"bar": "missed, with an error in a change of 37% (45% among films), against a bar of 15% and 90% for predicting no change", "least_change_taken_as_resolved": "57%"}, "Tauc gap": {"bar": "missed, with an error in a change of 23%, against a bar of 9% and 39% for predicting no change", "least_change_taken_as_resolved": "26%"}, "mean bond length": {"bar": "missed, with an error in a change of 2.7% among films, against a bar of 2% and 22% for predicting no change", "least_change_taken_as_resolved": "4%"}, "mean coordination number": {"bar": "missed, with an error in a change of 13% (15% among films), against a bar of 10% and 69% for predicting no change", "least_change_taken_as_resolved": "17%"}}}, "atoms_in_the_cell": {"Ba": 15, "O": 63, "Si": 24}, "density_g_per_cm3": 3.909, "youngs_modulus_gpa": 61.712, "mean_coordination": 5.385, "mean_bond_length_angstrom": 2.277, "formation_energy_ev_per_atom": -3.166, "static_dielectric_constant": 9.399, "refractive_index": 1.649, "tauc_gap_ev": 6.128, "bulk_modulus_gpa": 50.706, "shear_modulus_gpa": 23.787, "electronic_dielectric_constant": 2.676, "hse06_gap_between_levels_at_gamma_ev": 5.463, "failures": [], "structure_from_the_learned_potential": {"cubic_cell_side_angstrom": 11.706, "positions_angstrom": {"Ba": [[10.117, 1.782, 1.144], [1.002, 1.948, 4.381], [5.699, 8.759, 5.81], [7.878, 3.727, 4.196], [1.859, 4.194, 11.129], [3.821, 0.545, 10.491], [5.847, 7.039, 9.968], [8.905, 7.526, 3.595], [4.822, 0.991, 6.272], [3.556, 5.181, 4.62], [2.107, 8.983, 8.742], [1.518, 9.487, 4.52], [6.989, 3.566, 11.175], [9.336, 9.086, 8.274], [7.152, 9.975, 0.603]], "O": [[8.731, 11.682, 7.708], [2.948, 6.387, 9.386], [8.209, 8.051, 6.088], [9.891, 10.144, 1.486], [2.45, 9.976, 11.081], [3.693, 7.955, 4.157], [8.48, 10.997, 10.217], [10.76, 9.372, 3.888], [11.363, 4.235, 0.622], [11.631, 6.121, 5.193], [10.642, 1.742, 9.891], [1.745, 10.95, 6.664], [8.324, 7.947, 10.773], [10.695, 5.624, 2.865], [4.496, 7.198, 1.673], [6.305, 0.028, 8.806], [8.8, 1.027, 5.275], [11.297, 11.365, 11.344], [4.137, 4.7, 1.963], [11.007, 0.151, 6.45], [0.04, 8.006, 7.149], [4.25, 5.279, 7.297], [9.569, 4.104, 9.326], [1.381, 1.548, 10.694], [10.471, 6.505, 9.96], [11.282, 5.398, 7.732], [4.183, 2.878, 0.019], [10.96, 0.287, 3.078], [6.245, 5.765, 3.192], [2.852, 2.939, 6.014], [10.685, 3.536, 4.439], [2.159, 4.036, 8.404], [9.793, 6.528, 0.78], [3.228, 9.363, 2.015], [4.362, 10.16, 7.957], [6.217, 4.594, 8.938], [8.92, 4.074, 1.526], [8.557, 10.748, 3.525], [2.533, 0.001, 1.374], [8.758, 5.625, 5.395], [1.938, 6.213, 6.883], [0.751, 9.715, 1.363], [3.377, 2.2, 2.512], [10.827, 8.699, 11.187], [0.363, 11.413, 8.88], [6.04, 3.532, 6.336], [1.318, 4.456, 3.694], [5.071, 0.312, 1.876], [3.238, 0.033, 4.001], [5.384, 9.856, 10.445], [7.513, 0.989, 0.996], [6.142, 5.656, 0.423], [1.004, 1.805, 7.426], [6.522, 6.138, 6.806], [9.802, 2.331, 7.372], [5.821, 9.107, 2.942], [3.506, 1.752, 8.315], [6.731, 9.044, 8.311], [8.798, 6.32, 8.021], [8.142, 1.877, 9.371], [5.899, 2.807, 2.034], [6.751, 11.037, 5.557], [6.901, 1.105, 3.632]], "Si": [[4.388, 8.422, 2.756], [4.343, 3.147, 1.574], [0.301, 6.496, 6.723], [9.582, 0.885, 6.665], [11.521, 4.86, 4.088], [0.704, 0.206, 7.335], [7.723, 11.705, 4.538], [11.136, 9.959, 0.449], [6.405, 1.247, 2.09], [5.417, 5.856, 1.831], [0.172, 0.682, 10.193], [10.214, 5.035, 1.395], [2.293, 10.12, 0.938], [2.841, 5.502, 8.071], [5.691, 10.122, 8.882], [3.553, 0.532, 2.539], [9.587, 2.537, 8.958], [10.034, 5.559, 8.726], [8.099, 6.507, 6.52], [2.445, 2.641, 7.534], [7.892, 0.245, 9.126], [9.763, 7.409, 11.137], [10.167, 10.613, 3.104], [5.831, 4.711, 7.391]]}}, "structure_relaxed_by_dft": {"cubic_cell_side_angstrom": 11.671, "positions_angstrom": {"Ba": [[10.077, 1.755, 1.146], [0.998, 1.929, 4.383], [5.658, 8.714, 5.805], [7.901, 3.695, 4.178], [1.826, 4.182, 11.087], [3.85, 0.573, 10.485], [5.843, 7.007, 9.918], [8.737, 7.489, 3.521], [4.795, 0.961, 6.239], [3.525, 5.17, 4.617], [2.121, 8.967, 8.725], [1.474, 9.43, 4.474], [6.976, 3.536, 11.151], [9.329, 9.072, 8.237], [7.128, 9.913, 0.591]], "O": [[8.698, 11.656, 7.688], [2.958, 6.363, 9.384], [8.17, 8.031, 6.052], [9.846, 10.108, 1.469], [2.415, 10.018, 11.039], [3.672, 7.927, 4.115], [8.45, 10.954, 10.197], [10.68, 9.286, 3.866], [11.301, 4.18, 0.647], [11.628, 6.105, 5.178], [10.616, 1.729, 9.853], [1.748, 10.898, 6.627], [8.303, 7.91, 10.739], [10.615, 5.599, 2.883], [4.54, 7.228, 1.632], [6.271, 0.03, 8.787], [8.76, 1.016, 5.245], [11.273, 11.338, 11.317], [4.177, 4.736, 2.003], [10.968, 0.143, 6.418], [0.031, 7.992, 7.141], [4.246, 5.245, 7.281], [9.545, 4.098, 9.308], [1.399, 1.555, 10.64], [10.465, 6.48, 9.934], [11.266, 5.369, 7.702], [4.166, 2.928, 0.032], [10.932, 0.253, 3.088], [6.299, 5.835, 3.187], [2.847, 2.939, 5.993], [10.647, 3.513, 4.458], [2.141, 4.027, 8.379], [9.765, 6.5, 0.784], [3.252, 9.381, 1.987], [4.358, 10.104, 7.895], [6.219, 4.535, 8.902], [8.851, 4.049, 1.538], [8.507, 10.71, 3.497], [2.482, 0.046, 1.391], [8.758, 5.606, 5.377], [1.952, 6.221, 6.877], [0.751, 9.681, 1.378], [3.369, 2.234, 2.527], [10.816, 8.666, 11.153], [0.36, 11.361, 8.847], [6.032, 3.499, 6.282], [1.3, 4.434, 3.655], [5.027, 0.324, 1.852], [3.23, 0.048, 4.004], [5.34, 9.816, 10.41], [7.479, 0.97, 0.984], [6.176, 5.648, 0.422], [1.005, 1.785, 7.4], [6.508, 6.107, 6.786], [9.76, 2.336, 7.339], [5.828, 9.11, 2.965], [3.507, 1.748, 8.3], [6.732, 9.017, 8.294], [8.784, 6.31, 7.995], [8.113, 1.873, 9.352], [5.889, 2.807, 2.041], [6.728, 10.974, 5.564], [6.845, 1.08, 3.627]], "Si": [[4.393, 8.43, 2.738], [4.338, 3.183, 1.592], [0.311, 6.484, 6.707], [9.547, 0.885, 6.636], [11.474, 4.845, 4.087], [0.701, 0.186, 7.301], [7.679, 11.651, 4.526], [11.108, 9.932, 0.448], [6.373, 1.238, 2.081], [5.454, 5.882, 1.828], [0.187, 0.677, 10.158], [10.155, 5.004, 1.41], [2.278, 10.128, 0.938], [2.845, 5.486, 8.059], [5.67, 10.086, 8.849], [3.525, 0.562, 2.541], [9.558, 2.53, 8.931], [10.019, 5.543, 8.697], [8.082, 6.489, 6.494], [2.438, 2.632, 7.516], [7.86, 0.243, 9.106], [9.748, 7.382, 11.106], [10.118, 10.55, 3.095], [5.826, 4.669, 7.355]]}}, "run_times": ["melt and quench on the learned potential PET-MAD-S 1.6 (with VASP's single points, to correct its pressure), 6 runs (100 to 102 atoms): 4,747 to 10,444 s each on 4 vCPUs (AMD EPYC).", "r²SCAN+rVV10 relaxation in VASP, 6 runs (100 to 102 atoms): 354 to 1,730 s each on 16 vCPUs (AMD EPYC, Intel Xeon).", "r²SCAN response to a field in VASP, 4 runs (100 to 102 atoms): 818 to 1,897 s each on 16 vCPUs (AMD EPYC, Intel Xeon).", "r²SCAN+rVV10 force constants in VASP, 4 runs (100 to 102 atoms): 617 to 905 s each on 16 vCPUs (AMD EPYC).", "r²SCAN+rVV10 elastic constants in VASP, 6 runs (100 to 102 atoms): 1,150 to 1,960 s each on 16 vCPUs (AMD EPYC, Intel Xeon).", "HSE06 levels in VASP, 4 runs (100 to 102 atoms): 188 to 282 s each on 16 vCPUs (AMD EPYC, Intel Xeon).", "r²SCAN optical spectrum in VASP, 4 runs (100 to 102 atoms): 572 to 1,560 s each on 16 vCPUs (AMD EPYC, Intel Xeon)."]}